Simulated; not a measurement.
{"formula": "Pb2MgTeO8", "space_group": "Cmmm", "property": "spin–orbit splittings at the band edges", "method": {"name": "r²SCAN with spin–orbit coupling", "program": "dft", "known_error": "In our tests on 11 semiconductors with no atom heavier than tellurium, r²SCAN's split-off energies were typically 5% under the measured ones (in Carrier and Wei, arXiv:cond-mat/0403409), while its gaps are usually too narrow, and its spin splittings have had only one test against measurement (Sakano et al., arXiv:1205.3005)."}, "notes": ["The bands, and so the gap, were made self-consistent with spin–orbit coupling, with no atom moved.", "The crystal has an inversion, which with time reversal keeps every level twofold, so no band's spins are split."], "caution": "The crystal's structure or ground state is in some doubt; see the notes after the results.", "values": {"r²SCAN_gap_without_the_coupling_eV": 0.47, "r²SCAN_gap_with_the_coupling_eV": 0.5, "valence_top_at": "Γ", "conduction_bottom_at": "Γ", "valence_spin_splitting_meV": 0, "valence_spin_splitting_coefficient_α_eV_Å": 0, "conduction_spin_splitting_meV": 0, "conduction_spin_splitting_coefficient_α_eV_Å": 0}, "structure": {"cell": {"a": 6.782, "b": 6.861, "c": 6.514}, "sites": [["Pb", "4k", 0, 0, 0.2442], ["Mg", "2b", 0.5, 0, 0], ["Te", "2c", 0.5, 0, 0.5], ["O", "4g", 0.204, 0, 0], ["O", "4h", 0.21, 0, 0.5], ["O", "8n", 0, 0.3186, 0.275]], "relaxed_in": "r²SCAN", "starting_structure": "a calculated one from the Alexandria database"}, "ground_state": {"method": "r²SCAN", "program": "dft", "energy_above_hull_meV_per_atom": 32, "magnetic_order": "none"}, "notes_on_the_results": {"notes": ["Without the coupling, neither edge is a threefold level that lies clear of the other bands, so no split-off energy is given.", "The remaining notes are on the crystal's structure and ground state.", "In r²SCAN, a gap as narrow as this crystal's is often half the real one, or less."]}, "run_times": {"this_property": ["r²SCAN+SOC single point with band energies (12 atoms, 96 k-points, with a search for the band edges over many further k-points): 10 s on 16 vCPUs (Intel Xeon)."]}}